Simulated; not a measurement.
{"formula": "Zr3N2", "space_group": "P-3m1", "property": "relaxed structure and formation energy", "method": {"name": "r²SCAN", "program": "dft", "known_error": "On compounds other than oxides and halides in our tests, it missed measured formation enthalpies by 0.06 eV per atom and volumes by 1.6% on average. Its competing phases and elements may have used any of our builds. Put on one zero, their energies agreed within 0.13 meV per atom in nine of ten, but about one magnetic run in fifty ended in another state."}, "notes": ["A learned potential took the relaxation's first steps, and DFT finished it. No distortion of lower symmetry was looked for, except any that an order of spins or orbitals brings, so the crystal may be unstable against one.", "The hull is built from a list of measured and predicted phases of these elements, in the same method. Most of those were relaxed by a learned potential and then loosely by DFT, which in a few left the potential's cell as it was.", "In our tests the cohesive energies of 22 transition metals missed by 0.4 eV per atom on average, and a compound carries its elements' errors in proportion.", "The states at the Fermi level are averaged over about 0.1 eV.", "A label such as Zr1 counts that element's sites, in the structure's order.", "The formation energy is relative to ω-Zr (lower in r²SCAN than its usual form) and N₂ molecules."], "structure": {"cell": {"a": 3.227, "c": 8.03}, "sites": [["Zr", "1a", 0, 0, 0], ["Zr", "2d", "1/3", "2/3", 0.3323], ["N", "2d", "1/3", "2/3", 0.8391]], "relaxed_in": "r²SCAN", "before_relaxation": {"source": "a calculated one from the Alexandria database", "space_group": "P-3m1", "cell": {"a": 3.254, "c": 8.028}, "sites": [["Zr", "1a", 0, 0, 0], ["Zr", "2d", "1/3", "2/3", 0.3308], ["N", "2d", "1/3", "2/3", 0.8357]]}}, "values": {"formation_energy_eV_per_atom": -1.537, "energy_above_hull_meV_per_atom": 72, "cohesive_energy_eV_per_atom": 6.87, "band_gap_eV": 0.0, "states_at_fermi_level_per_eV_per_atom": 0.5, "unenhanced_sommerfeld_coefficient_mJ_per_K2_per_mol_of_atoms": 1.18, "density_g_per_cm3": 6.92, "volume_Å3_per_atom": 14.48, "magnetic_order": "none", "dimensions_of_bonding": 3, "is_polar": false, "nearest_neighbours_Å": {"Zr–N": 2.27}, "neighbours": {"Zr1": "6 N at 2.27 Å and 12 Zr (6 at 3.23 and 6 at 3.25 Å) [ZrN₆ octahedron]", "Zr2": "3 N at 2.32 Å and 12 Zr (6 at 3.23, 3 at 3.25 and 3 at 3.28 Å)", "N": "6 Zr (3 at 2.27 and 3 at 2.32 Å)"}, "lowest_mixture_of_other_formulas": [{"formula": "Zr2N", "space_group": "P4_2/mnm", "share_of_atoms": 0.6, "formation_energy_eV_per_atom": -1.38, "structure_is_from": "the Materials Project"}, {"formula": "ZrN", "space_group": "P6_3/mmc", "share_of_atoms": 0.4, "formation_energy_eV_per_atom": -1.953, "structure_is_from": "our own calculations"}], "energy_above_that_mixture_meV_per_atom": 72}, "notes_on_the_results": {"notes": ["Through its 6 N, Zr1 shares edges with 12 Zr, and corners with 6 Zr (Zr–N–Zr 178°). Through its 3 N, Zr2 shares edges with 3 Zr, and corners with 9 Zr (Zr–N–Zr 88 to 178°).", "Another structure of this formula, one built by analogy with a form of Hf₃N₂, in space group R-3m, lies 57 meV per atom below the crystal. That structure has a formation energy of −1.595 eV per atom and 14.6 Å³ per atom, and is listed with 5 atoms in its primitive cell. On its own mesh of k-points, that structure's gap is zero in r²SCAN.", "The ZrN in the mixture lies 16 meV per atom below a measured form, which is in space group Fm-3m (COD 1538058).", "No lower state came from starting with parallel or opposed spins."]}, "run_times": {"relaxation_and_ground_state": ["The learned potential PET-MAD, first guess at the structure, which DFT may not use (5 atoms): 16 s on 4 vCPUs (AMD EPYC).", "r²SCAN single point, 10 runs: from 3 s (5 atoms, 605 k-points, light settings) to 15 s (10 atoms, 288 k-points, spin-polarised, light settings) on 4 vCPUs (AMD EPYC), summing to 76 s.", "r²SCAN single point, 2 runs (10 atoms, 288 k-points, spin-polarised, light settings): 8 to 12 s each on 16 vCPUs (AMD EPYC).", "r²SCAN relaxation (5 atoms, 576 k-points, 6 steps): 8 s on 4 vCPUs (AMD EPYC).", "r²SCAN single point with band energies (5 atoms, 576 k-points, bands at 323 k-points): 10 s on 4 vCPUs (AMD EPYC).", "Together these used 13 vCPU-minutes."]}}